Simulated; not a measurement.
{"formula": "IrPdB", "space_group": "Fdd2", "property": "Raman spectrum", "method": {"name": "harmonic modes at Γ, from force constants by perturbation theory in r²SCAN", "program": "The DFT code, with our own scripts for the modes and their symmetries", "known_error": "In our tests on 8 metals, half of 23 measured Raman lines were met within 2.1%, but three were 13 to 15% off."}, "notes": ["Only a few kinds of bond are examined in naming a mode's motion, so it may also stretch others.", "The lines' areas aren't calculated.", "The k-points can move a metal's low modes far: in our tests a denser mesh raised one by half in one metal, and made a large imaginary one real in another.", "The values leave out spin–orbit coupling."], "caution": "Some of these results are doubtful; see the notes after them.", "values": {"lines_allowed_by_symmetry": 33, "strongest_line_cm-1": null, "strongest_line_percent_of_area": null, "strongest_line_efficiency_1e-9_per_cm_per_sr": null, "total_efficiency_1e-9_per_cm_per_sr": null, "lines": [{"frequency_cm-1": 42, "symmetry": "B1", "kinetic_energy_and_motion": "Pd 81%, Ir 18%"}, {"frequency_cm-1": 62, "symmetry": "A1", "kinetic_energy_and_motion": "Ir 50%, Pd 47%"}, {"frequency_cm-1": 91, "symmetry": "A1", "kinetic_energy_and_motion": "Pd 52%, Ir 47%"}, {"frequency_cm-1": 97, "symmetry": "B1", "kinetic_energy_and_motion": "Ir 60%, Pd 40%"}, {"frequency_cm-1": 111, "symmetry": "B1", "kinetic_energy_and_motion": "Ir 55%, Pd 44%"}, {"frequency_cm-1": 115, "symmetry": "B2", "kinetic_energy_and_motion": "Pd 61%, Ir 38%"}, {"frequency_cm-1": 124, "symmetry": "A2", "kinetic_energy_and_motion": "Ir 70%, Pd 27%"}, {"frequency_cm-1": 132, "symmetry": "B2", "kinetic_energy_and_motion": "Ir 50%, Pd 48%"}, {"frequency_cm-1": 140, "symmetry": "B1", "kinetic_energy_and_motion": "Ir 50%, Pd 47%"}, {"frequency_cm-1": 142, "symmetry": "A1", "kinetic_energy_and_motion": "Pd 95%"}, {"frequency_cm-1": 145, "symmetry": "A2", "kinetic_energy_and_motion": "Pd 73%, Ir 26%"}, {"frequency_cm-1": 159, "symmetry": "B2", "kinetic_energy_and_motion": "Pd 62%, Ir 37%"}, {"frequency_cm-1": 162, "symmetry": "A2", "kinetic_energy_and_motion": "Pd 73%, Ir 25%"}, {"frequency_cm-1": 181, "symmetry": "A2", "kinetic_energy_and_motion": "Pd 82%, Ir 17%"}, {"frequency_cm-1": 187, "symmetry": "A1", "kinetic_energy_and_motion": "Pd 51%, Ir 47%"}, {"frequency_cm-1": 192, "symmetry": "A1", "kinetic_energy_and_motion": "Ir 81%, Pd 18%"}, {"frequency_cm-1": 192, "symmetry": "A2", "kinetic_energy_and_motion": "Ir 95%"}, {"frequency_cm-1": 199, "symmetry": "B2", "kinetic_energy_and_motion": "Pd 83%, Ir 16%"}, {"frequency_cm-1": 212, "symmetry": "B1", "kinetic_energy_and_motion": "Pd 51%, Ir 47%"}, {"frequency_cm-1": 219, "symmetry": "B2", "kinetic_energy_and_motion": "Ir 91%"}, {"frequency_cm-1": 227, "symmetry": "A2", "kinetic_energy_and_motion": "Ir 58%, Pd 41%"}, {"frequency_cm-1": 328, "symmetry": "A2", "kinetic_energy_and_motion": "B 94%"}, {"frequency_cm-1": 333, "symmetry": "A1", "kinetic_energy_and_motion": "B 93%"}, {"frequency_cm-1": 349, "symmetry": "B2", "kinetic_energy_and_motion": "B 96%"}, {"frequency_cm-1": 349, "symmetry": "B1", "kinetic_energy_and_motion": "B 95%"}, {"frequency_cm-1": 476, "symmetry": "B1", "kinetic_energy_and_motion": "B 96%; stretches Ir–B"}, {"frequency_cm-1": 502, "symmetry": "B2", "kinetic_energy_and_motion": "B 97%; stretches Ir–B"}, {"frequency_cm-1": 530, "symmetry": "A2", "kinetic_energy_and_motion": "B 99%; stretches Ir–B"}, {"frequency_cm-1": 533, "symmetry": "A1", "kinetic_energy_and_motion": "B 98%; stretches Ir–B"}, {"frequency_cm-1": 602, "symmetry": "B2", "kinetic_energy_and_motion": "B 97%; stretches Ir–B"}, {"frequency_cm-1": 615, "symmetry": "A1", "kinetic_energy_and_motion": "B 97%; stretches Ir–B"}, {"frequency_cm-1": 630, "symmetry": "A2", "kinetic_energy_and_motion": "B 97%; stretches Ir–B"}, {"frequency_cm-1": 720, "symmetry": "B1", "kinetic_energy_and_motion": "B 100%; stretches Ir–B"}], "optical_modes_by_where_symmetry_allows_them": {"Raman": "9A2", "Raman and infrared": "8A1 + 8B1 + 8B2"}}, "structure": {"cell": {"a": 8.793, "b": 10.174, "c": 6.645}, "sites": [["Ir", "16b", 0.0121, 0.1328, 0], ["Pd", "16b", 0.0878, 0.1148, 0.5909], ["B", "16b", 0.0604, 0.236, 0.2679]], "relaxed_in": "r²SCAN", "starting_structure": "a measured one from the Crystallography Open Database"}, "ground_state": {"method": "r²SCAN", "program": "dft", "energy_above_hull_meV_per_atom": 0, "magnetic_order": "none"}, "notes_on_the_results": {"notes": ["In r²SCAN the crystal has no gap, so any laser would be in resonance.", "A separate calculation of its harmonic spectrum, by frozen waves, found no imaginary mode at its own wavevectors."]}, "run_times": {"this_property": ["r²SCAN DFPT Γ-point phonons with their ground state (12 atoms, 576 k-points): 57 min on 16 vCPUs (Intel Xeon)."]}}